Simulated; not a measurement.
{"formula": "C13H14N4O5", "space_group": "P-1", "property": "effective masses", "method": {"name": "r²SCAN+rVV10 without spin–orbit coupling or phonons, as the bare bands' conductivity masses, averaged over each edge's carriers at 300 K", "program": "The DFT code and BoltzTraP2 26.3.1"}, "notes": ["A carrier's mass is the harmonic mean over directions.", "The distance to the next band is the least at one k-point, among the states within 0.1 eV of the edge.", "A density-of-states mass gives the effective density of states at 300 K, and can lie under the conductivity mass where a band isn't parabolic.", "Values are capped at 50 mₑ. A heavier mass is only rough, and the interpolation's noise can make it far too light.", "Coordinates of k are in the reciprocal axes of the conventional cell.", "The remaining notes are on the crystal's structure and ground state.", "In a crystal of molecules, the gap in r²SCAN+rVV10 was typically 35 to 45% narrower than by G₀W₀ in our tests."], "structure": {"cell": {"a": 7.538, "b": 8.137, "c": 10.721, "alpha": 96.91, "beta": 91.55, "gamma": 102.66}, "sites": [["C", "2i", 0.0092, 0.3362, 0.2855], ["C", "2i", 0.0636, 0.9234, 0.8451], ["C", "2i", 0.0791, 0.588, 0.7962], ["C", "2i", 0.1555, 0.8578, 0.9313], ["C", "2i", 0.1615, 0.6832, 0.9111], ["C", "2i", 0.2269, 0.8971, 0.4466], ["C", "2i", 0.2612, 0.4378, 0.97], ["C", "2i", 0.2697, 0.7319, 0.4395], ["C", "2i", 0.2897, 0.0058, 0.5642], ["C", "2i", 0.3416, 0.7184, 0.1069], ["C", "2i", 0.3634, 0.6811, 0.5324], ["C", "2i", 0.3875, 0.9548, 0.6578], ["C", "2i", 0.4257, 0.7953, 0.6425], ["H", "2i", 0.0551, 0.0551, 0.8544], ["H", "2i", 0.0718, 0.4009, 0.375], ["H", "2i", 0.0843, 0.1131, 0.3224], ["H", "2i", 0.0898, 0.4582, 0.7691], ["H", "2i", 0.1292, 0.3537, 0.9403], ["H", "2i", 0.2242, 0.9412, 0.0126], ["H", "2i", 0.2238, 0.6481, 0.3531], ["H", "2i", 0.2552, 0.7902, 0.1599], ["H", "2i", 0.3122, 0.3987, 0.055], ["H", "2i", 0.3532, 0.425, 0.8944], ["H", "2i", 0.3882, 0.6372, 0.1678], ["H", "2i", 0.3888, 0.5545, 0.5237], ["H", "2i", 0.4343, 0.0406, 0.7428], ["H", "2i", 0.4597, 0.8084, 0.0785], ["O", "2i", 0.1404, 0.9338, 0.3563], ["O", "2i", 0.2013, 0.239, 0.503], ["O", "2i", 0.2723, 0.2416, 0.7001], ["O", "2i", 0.4232, 0.154, 0.1624], ["O", "2i", 0.4375, 0.3966, 0.2766], ["N", "2i", 0.0196, 0.1729, 0.2599], ["N", "2i", 0.2421, 0.6125, 0.997], ["N", "2i", 0.252, 0.1713, 0.5904], ["N", "2i", 0.4723, 0.2539, 0.2602]], "relaxed_in": "r²SCAN+rVV10", "starting_structure": "a measured one from the Crystallography Open Database"}, "values": {"electron_mass_mₑ": 13, "electron_masses_by_direction_mₑ": {"along b": 4.8, "at 3° from the normal to the bc plane": "over 50", "normal to the ab plane": "over 50"}, "electron_density_of_states_mass_mₑ": 15, "effective_density_of_conduction_states_at_300_K_per_cm3": 1.5e+21, "conduction_bottom_at": "near k = (0.14, −0.43, 0.55)", "distance_to_the_next_conduction_band_eV": 0.0, "hole_mass_mₑ": 16, "hole_masses_by_direction_mₑ": {"at 14° from c": 6.6, "at 23° from a": 42, "at 20° from the normal to the ac plane": "over 50"}, "hole_density_of_states_mass_mₑ": 13, "effective_density_of_valence_states_at_300_K_per_cm3": 1.1e+21, "valence_top_at": "near k = (0.06, 0.4, −0.01)", "distance_to_the_next_valence_band_eV": 0.01}, "ground_state": {"method": "r²SCAN+rVV10", "program": "dft", "energy_above_hull_meV_per_atom": 383, "magnetic_order": "none"}, "notes_on_the_results": {"notes": ["The conduction band comes within 0.02 eV of its bottom at a point near k = (0.06, 0.4, −0.01) too.", "Electrons, whose edge lies at a point near k = (0.14, −0.43, 0.55): 4.76 mₑ along b, 59 at 3° from the normal to the bc plane and 200 normal to the ab plane, with a harmonic mean of 12.9. Their band comes within 0.02 eV of that edge at a point near k = (0.06, 0.4, −0.01), where the gap counts as direct. Their density-of-states mass, with all bands and valleys, is 15.1 mₑ. At the edge's own wavevector, the next band lies 0.04 eV higher. Among the states within 0.1 eV of the edge, that vertical distance falls to zero.", "Holes, whose edge lies at a point near k = (0.06, 0.4, −0.01): 6.60 mₑ at 14° from c, 41.8 at 23° from a and 59 at 20° from the normal to the ac plane, with a harmonic mean of 15.6. Their density-of-states mass, with all bands and valleys, is 12.5 mₑ. At the edge's own wavevector, the next band lies 0.08 eV lower. Among the states within 0.1 eV of the edge, that vertical distance falls to about 0.01 eV."], "on_the_method": {"known_error": "We have no test on crystals of molecules or on bands as narrow as its electrons' and holes', whose masses depend strongly on the functional, and whose real carriers often hop as small polarons."}}, "run_times": {"this_property": ["r²SCAN+rVV10 single point with band energies, 5 runs (72 atoms, 18 k-points): from 6 s (bands at 2 k-points) to 2.0 min (bands at 320 k-points) on 16 vCPUs, summing to 4.8 min.", "BoltzTraP2, band interpolation and Boltzmann transport (72 atoms, 8 bands, 309 irreducible k-points): 3 s on 4 vCPUs (AMD EPYC).", "Together these used 76 vCPU-minutes."]}}